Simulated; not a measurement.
{"formula": "BaLaAgTeS2", "space_group": "Cmcm", "property": "Seebeck coefficient against doping and temperature", "of": {"carriers": "holes"}, "method": {"name": "Boltzmann equation at a constant relaxation time, on r²SCAN's bands with spin–orbit coupling and without rVV10", "program": "The DFT code and BoltzTraP2 26.3.1", "known_error": "In our only tests with gaps over 1 eV in r²SCAN, on three oxides and TiCoSb, whose gaps reach 2.2 eV, it fell short of all 14 measured coefficients, typically by a third. Our checks add no k-points between the lines that a note describes, so a value can occasionally be off by several times what they show, above all where many bands cross near an edge, as in a supercell."}, "notes": ["Each mass is that of one parabolic band with as many holes and the same conductivity or Seebeck coefficient.", "While one sign of carrier conducts, the coefficient depends on how the relaxation time changes with energy, and not on its length. The second set of values has scattering in proportion to the density of states, which in doped crystals missed measurements by more, nearly always falling short, and sometimes had the wrong sign.", "The highest power factor is sought among the dopings of 10¹⁷ to 10²¹ per cm³ that give the coefficient the carriers' own sign, and leave the Fermi level within 0.5 eV of the gap.", "Doping only moves the Fermi level in the static crystal's bands, which is crude at 10²¹ per cm³. Phonon drag and polarons are left out, and whether the crystal can be so doped or so heated isn't calculated.", "The remaining notes are on the crystal's structure and ground state.", "r²SCAN+rVV10 puts Cu's and Ag's filled d levels too high, so such a compound's gap is typically 0.6 to 1.1 eV too narrow, and can close."], "caution": "Some of these results are doubtful; see the notes after them.", "values": {"net_doping_per_cm3": [1e+18, 1e+19, 1e+20, 1e+21], "seebeck_coefficient_microvolt_per_K": {"300 K": [546, 348, 154, 25], "600 K": [611, 412, 216, 54], "900 K": [651, 453, 257, 85]}, "seebeck_coefficient_with_scattering_by_density_of_states_microvolt_per_K": {"300 K": [520, 324, 138, 4], "600 K": [587, 389, 192, 16], "900 K": [620, 423, 225, 38]}, "seebeck_coefficient_by_axis_microvolt_per_K": {"a": {"300 K": [548, 350, 157, 27], "600 K": [614, 416, 220, 57], "900 K": [655, 457, 260, 86]}, "b": {"300 K": [446, 248, 62, 99], "600 K": [581, 386, 222, 146], "900 K": [692, 522, 343, 196]}, "c": {"300 K": [540, 342, 147, null], "600 K": [596, 397, 199, 37], "900 K": [633, 435, 238, 79]}}, "conductivity_over_relaxation_time_1e18_per_ohm_m_s": {"300 K": [0.039, 0.39, 3.7, 24], "600 K": [0.034, 0.34, 3.3, 23], "900 K": [0.03, 0.3, 2.9, 21]}, "conductivity_over_relaxation_time_by_axis_1e18_per_ohm_m_s": {"a": {"300 K": [0.091, 0.91, 8.8, 62], "600 K": [0.082, 0.81, 7.9, 59], "900 K": [0.073, 0.72, 7.1, 54]}, "b": {"300 K": [0.00039, 0.0036, 0.018, 0.18], "600 K": [0.00019, 0.0018, 0.015, 0.22], "900 K": [0.00018, 0.0018, 0.017, 0.25]}, "c": {"300 K": [0.025, 0.25, 2.3, null], "600 K": [0.02, 0.2, 1.9, 9.4], "900 K": [0.016, 0.16, 1.5, 9.1]}}, "undoped_seebeck_coefficient_microvolt_per_K": {"900 K": 15}, "undoped_seebeck_coefficient_with_scattering_by_density_of_states_microvolt_per_K": {"900 K": -125}, "undoped_seebeck_coefficient_by_axis_microvolt_per_K": {"a": {"900 K": 142}, "b": {"900 K": -953}, "c": {"900 K": null}}, "undoped_conductivity_over_relaxation_time_1e18_per_ohm_m_s": {"900 K": 0.00089}, "undoped_conductivity_over_relaxation_time_by_axis_1e18_per_ohm_m_s": {"a": {"900 K": 0.0019}, "b": {"900 K": 0.00015}, "c": {"900 K": 0.00058}}, "undoped_carriers_of_each_sign_per_cm3": {"900 K": 1.5e+16}, "fermi_level_below_the_valence_band_top_eV": {"300 K": [-0.1, -0.04, 0.03, 0.25], "600 K": [-0.26, -0.14, -0.01, 0.24], "900 K": [-0.43, -0.25, -0.06, 0.22]}, "conductivity_mass_in_electron_masses": {"300 K": [0.73, 0.73, 0.76, 1.2], "600 K": [0.83, 0.83, 0.86, 1.2], "900 K": [0.95, 0.95, 0.98, 1.3]}, "seebeck_mass_in_electron_masses": {"300 K": [1.5, 1.5, 1.4, 0.82], "600 K": [1.2, 1.2, 1.2, 0.92], "900 K": [1.1, 1.1, 1.1, 1.0]}, "highest_power_factor_over_relaxation_time_1e10_W_per_m_K2_s": {"300 K": 8.9, "600 K": 16, "900 K": 22}, "doping_at_that_power_factor_per_cm3": {"300 K": 8e+19, "600 K": 2e+20, "900 K": 3e+20}, "seebeck_coefficient_at_that_power_factor_microvolt_per_K": {"300 K": 170, "600 K": 174, "900 K": 174}, "gap_of_these_bands_eV": 1.48}, "structure": {"cell": {"a": 4.296, "b": 14.664, "c": 11.53}, "sites": [["Ag", "4c", 0, 0.4837, 0.25], ["Ba", "4c", 0, 0.784, 0.25], ["La", "4a", 0, 0, 0], ["Te", "4c", 0, 0.1028, 0.25], ["S", "8f", 0, 0.3785, 0.0751]], "relaxed_in": "r²SCAN+rVV10", "starting_structure": "a calculated one from the Open Quantum Materials Database"}, "ground_state": {"method": "r²SCAN+rVV10", "program": "dft", "energy_above_hull_meV_per_atom": 91, "magnetic_order": "none"}, "notes_on_the_results": {"notes": ["The bands have a gap of 1.48 eV, against a gap of 1.54 eV without spin–orbit coupling. r²SCAN puts empty f bands too low and filled ones too high, so these results would be unreliable if the narrow f bands of La lay near a band edge, which this calculation doesn't tell.", "Within 0.3 eV of their top, the valence bands have maxima at Γ (one valley).", "The sums count the calculated bands' states within 1.2 eV of the band edges, with BoltzTraP2's limit on the Fermi function's argument (fd._FD_XMAX) set to 60. For the second set, our script finds the mean squared velocity at each energy in bins of 0.005 meV, on up to eight randomly shifted k-meshes.", "BoltzTraP2 interpolated the bands from 244 k-points that symmetry leaves distinct, and misses further points near the edges by about 1 meV. The crystal's lattice planes lie up to 11.5 Å apart, so each k-point near a band edge was put on a line of 12 across the zone, at right angles to those planes. As a check, the sums were repeated with lines of half as many, and with a Fourier series that is smoother from one line to the next, each time with other random shifts. That changes the given tables of Seebeck coefficients and conductivities by 5% or less, with a coefficient's size taken as at least 86 μV/K and at most 500. Any that it changes by over 5%, or doesn't give, is null, as is an axis's coefficient wherever its conductivity is. So is any mass or power factor that rests on one, or itself changes by over 10%, or whose best doping isn't settled.", "The undoped values hang on the gap, and the coefficient above all on the assumption that electrons and holes have the same relaxation time. At 900 K the two sets disagree even in its sign, so the bands alone don't settle it. At 900 K they hold only for a perfect crystal, since a real one's defects can outnumber so few carriers. At 300 and 600 K so few carriers cross the gap that they aren't given.", "The values without an axis are for grains of all orientations side by side. It can conduct under 5% as well along b as it does at best, so the coefficient there is of little use, and a few carriers of the other sign can set it."]}, "run_times": {"this_property": ["r²SCAN single point, 2 runs (12 atoms): 10 s (24 k-points) and 16 s (120 k-points) on 4 vCPUs (AMD EPYC).", "r²SCAN single point with band energies (12 atoms, 24 k-points, bands at 56 k-points): 12 s on 16 vCPUs (Intel Xeon).", "r²SCAN single point with band energies (12 atoms, 24 k-points, bands at 8 k-points): 12 s on 4 vCPUs (AMD EPYC).", "r²SCAN+SOC single point with band energies, 3 runs (12 atoms, 24 k-points): from 31 s (bands at 28 k-points) to 58 s (bands at 66 k-points) on 16 vCPUs (Intel Xeon), summing to 2.2 min.", "r²SCAN+SOC single point with band energies (12 atoms, 24 k-points, bands at 138 k-points): 2.7 min on 16 vCPUs (Intel Xeon).", "BoltzTraP2, band interpolation and Boltzmann transport, 3 runs (12 atoms, 10 bands): from 10 s to 15 s (both of those: 244 irreducible k-points) on 4 vCPUs (Intel Xeon), summing to 37 s.", "BoltzTraP2, band interpolation and search for valleys (12 atoms, 10 bands, 112 irreducible k-points): 4 s on 4 vCPUs (Intel Xeon).", "Together these used 88 vCPU-minutes."]}}